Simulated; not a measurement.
{"formula": "Gd2Si2O7", "space_group": "P2_1/c", "property": "lattice thermal conductivity", "of": {"temperature_K": 600}, "method": {"name": "the phonons' Boltzmann equation with three-phonon, four-phonon and isotope scattering but none by spins, and wave-like tunnelling between branches, on forces from r²SCAN", "program": "The DFT code, phono3py 4.13 and FourPhonon 1.3, with our own scripts for the force constants", "known_error": "In our test of r²SCAN near 300 K on 44 crystals that are bonded in three dimensions, it lay typically 13% above single crystals' measured values and 50% above polycrystals', and one in ten was off by a factor of 2. None of those was a metal or a magnet, or held hydrogen."}, "notes": ["The conductivity is a mean over directions, for the perfect lattice as it is at 0 K, whether or not that survives to this temperature.", "The force constants were fitted to the forces in 70 randomly displaced supercells, with Born charges found by perturbation theory with PBEsol, on the crystal as relaxed in that.", "The forces are those of the ferrimagnetic state that was calculated, at 0 K. Heat that the spins carry is left out, and so is their scattering of phonons. That scattering would lower the lattice's part, above all where the spins are disordered. In our test at 300 K, MnF₂, MnO and MnTe, and NiO and Fe₂O₃ with a U, came out at 0.7 to 1.4 times their measured conductivities, but Cr₂O₃ at 3.4 times.", "The strongest bonds set the cubic forces' share, which says little of a loosely held atom.", "The carriers' medians are weighted by the heat that each mode carries, and that of the free path needn't be the product of the other two. These medians follow whichever modes still carry the heat, so more scattering can raise them.", "Branches are counted from the lowest at each wavevector.", "The phonons' mesh has 75 wavevectors, and a listed mode's share of the heat is that of all its equivalent wavevectors together. The modes nearest Γ also stand for the longer waves that the mesh misses, so their shares, and those of the lowest frequencies, depend on the mesh.", "Tunnelling between branches is in the conductivity, and is left out of the shares of the heat and of the medians.", "The grains' walls are taken to scatter every phonon. The values by axis within one grain have the bulk crystal's tunnelling.", "An element's sites are numbered in the order in which the structure lists them.", "The heat capacity and the diffusivity too are the vibrations' alone.", "Wavevectors q are in the reciprocal axes of the conventional cell.", "The remaining notes are on the crystal's structure and ground state.", "The measured crystal that matches it was made under high pressure, and may be only metastable at normal pressure.", "A real form can lie above another if it is made at high pressure or temperature. DFT can also misrank two forms, as r²SCAN puts rutile above anatase, and hcp Co above bcc.", "The gap in r²SCAN is typically 20 to 30% too narrow, by our tests.", "r²SCAN can choose the wrong magnetic order, or give one to a crystal that really has none."], "caution": "The crystal's structure or ground state is in some doubt; see the notes after the results.", "structure": {"cell": {"a": 6.561, "b": 6.658, "c": 12.551, "beta": 107.79}, "sites": [["Gd", "4e", 0.0284, 0.1084, 0.3624], ["Gd", "4e", 0.3483, 0.1783, 0.1545], ["Si", "4e", 0.2098, 0.5766, 0.3894], ["Si", "4e", 0.3967, 0.674, 0.085], ["O", "4e", 0.0033, 0.7217, 0.3328], ["O", "4e", 0.1619, 0.108, 0.9601], ["O", "4e", 0.2241, 0.0113, 0.5487], ["O", "4e", 0.2901, 0.6685, 0.6505], ["O", "4e", 0.2972, 0.5092, 0.2873], ["O", "4e", 0.3742, 0.0901, 0.341], ["O", "4e", 0.4074, 0.7167, 0.4683]], "relaxed_in": "r²SCAN", "starting_structure": "a measured one from the Crystallography Open Database"}, "values": {"conductivity_W_per_m_K": 1.8, "conductivity_by_axis_W_per_m_K": {"a": 1.6, "b": 1.9, "c": 1.8}, "principal_conductivities_W_per_m_K": [1.5, 1.9, 2.1], "isotopically_pure_conductivity_W_per_m_K": 1.8, "conductivity_in_100_nm_grains_W_per_m_K": 1.6, "conductivity_by_axis_within_one_100_nm_grain_W_per_m_K": {"a": 1.5, "b": 1.7, "c": 1.7}, "frequency_below_which_heat_is_carried_in_100_nm_grains_cm-1": {"50%": 59, "90%": 289}, "percent_of_heat_by_the_lowest_three_branches_in_100_nm_grains": 57, "lattice_thermal_diffusivity_mm2_per_s": 0.58, "isochoric_heat_capacity_MJ_per_m3_K": 3.09, "heat_carriers": {"median_free_path_nm": 10, "median_speed_km_per_s": 2.5, "median_lifetime_ps": 3.4, "percent_of_heat_capacity_that_carries_half_the_heat": 0.68}, "frequency_below_which_heat_is_carried_cm-1": {"50%": 54, "90%": 248}, "percent_of_heat_by_frequency_cm-1": {"0 to 50": 39, "50 to 100": 40, "100 to 150": 8, "150 to 200": 2, "200 to 250": 2, "250 to 300": 2, "300 to 350": 1, "350 to 400": 1, "400 to 450": 1, "450 to 500": 1, "over 500": 4}, "percent_of_heat_by_branch": {"1": 28, "2": 26, "3": 8, "4": 4, "5": 6, "6": 2, "7 to 132": 27}, "modes_that_carry_the_most_heat": [{"branch": 2, "at": "q = (1/5, 0, 0)", "equivalent_wavevectors": 2, "frequency_cm-1": 34, "speed_km_per_s": 3.8, "lifetime_ps": 12, "percent_of_heat": 5.9}, {"branch": 1, "at": "q = (0, 1/5, 1/3)", "equivalent_wavevectors": 4, "frequency_cm-1": 35, "speed_km_per_s": 2.8, "lifetime_ps": 9.4, "percent_of_heat": 4.2}, {"branch": 2, "at": "q = (0, 1/5, 0)", "equivalent_wavevectors": 2, "frequency_cm-1": 30, "speed_km_per_s": 2.9, "lifetime_ps": 12, "percent_of_heat": 3.4}, {"branch": 1, "at": "q = (1/5, 0, 0)", "equivalent_wavevectors": 2, "frequency_cm-1": 29, "speed_km_per_s": 2.8, "lifetime_ps": 12, "percent_of_heat": 3.3}, {"branch": 1, "at": "q = (0, 0, 1/3)", "equivalent_wavevectors": 2, "frequency_cm-1": 24, "speed_km_per_s": 2.7, "lifetime_ps": 14, "percent_of_heat": 3.2}, {"branch": 3, "at": "q = (0, 1/5, 0)", "equivalent_wavevectors": 2, "frequency_cm-1": 53, "speed_km_per_s": 4.3, "lifetime_ps": 4.9, "percent_of_heat": 3.1}, {"branch": 1, "at": "q = (1/5, 1/5, 0)", "equivalent_wavevectors": 4, "frequency_cm-1": 40, "speed_km_per_s": 2.7, "lifetime_ps": 6.8, "percent_of_heat": 3.0}, {"branch": 2, "at": "q = (0, 0, 1/3)", "equivalent_wavevectors": 2, "frequency_cm-1": 25, "speed_km_per_s": 2.7, "lifetime_ps": 11, "percent_of_heat": 2.6}], "heat_capacity_weighted_anharmonic_linewidth_percent_of_frequency": 3.7, "cubic_forces_at_classical_thermal_displacements_percent_of_harmonic": 18, "four_phonon_percent_of_heat_carrying_phonons_scattering": 11, "tunnelling_percent_of_conductivity": 35}, "ground_state": {"method": "r²SCAN", "program": "dft", "energy_above_hull_meV_per_atom": 12, "magnetic_order": "ferrimagnetic", "kind_of_order_is_decided_in_this_method": false}, "notes_on_the_results": {"notes": ["The direction of the lowest principal value lies 22° from a.", "The conductivity would be 9% higher without four-phonon scattering, and unchanged in the relaxation-time approximation.", "Our own correction for the longest sound waves, which phono3py's mesh samples poorly, gives 13% of the conductivity.", "Tunnelling isn't calculated again for the mean values without four-phonon scattering, with one isotope of each element and in grains, but is held at 0.64 W/(m K).", "By the fitted force constants, the lowest optical mode at Γ is 53 cm⁻¹, moving the atoms mostly along b, with 75% of its kinetic energy on Gd (45% on Gd2 and 30% on Gd1) and 16% on O; and the lowest mode of the waves that double the cell, at q = (0, 0, 1/2), is 35 cm⁻¹, with 68% of its kinetic energy on Gd (36% on Gd2 and 32% on Gd1), 21% on O and 11% on Si. Under 40 cm⁻¹ the fit can be off by tens of cm⁻¹, and can hide a weak instability.", "A separate calculation of its harmonic spectrum, by frozen waves, found no imaginary mode at its own wavevectors.", "The remaining notes are on the crystal's structure and ground state.", "The crystal lies 12 meV per atom above another structure of this formula, a measured one (COD 8103805) in space group P-1.", "The magnetic order is undecided, since the lowest states are too close to rank with confidence. Its opposed Gd moments are equal, as in an antiferromagnet, and it counts as ferrimagnetic only because no symmetry relates their sites."]}, "run_times": {"this_property": ["Drawing of randomly displaced supercells: 5 s on 4 vCPUs (AMD EPYC).", "r²SCAN single point, 74 runs (spin-polarised): from 27 s (132 atoms, 2 k-points) to 4.2 min (220 atoms, 6 k-points) on 16 vCPUs, summing to 93 min.", "PBEsol single point, 2 runs (44 atoms, spin-polarised): 26 s (24 k-points) and 28 s (72 k-points) on 16 vCPUs.", "PBEsol relaxation (44 atoms, 24 k-points, spin-polarised, 6 steps): 33 s on 16 vCPUs (AMD EPYC).", "PBEsol single point with band energies, 3 runs (44 atoms, 72 k-points, spin-polarised): from 54 s (bands at 20 k-points) to 59 s (bands at 55 k-points) on 16 vCPUs (AMD EPYC), summing to 2.8 min.", "PBEsol DFPT permittivity and Born charges with their ground state (44 atoms, 24 k-points, 96-point k-mesh for the field's response in a reduced basis, spin-polarised): 11 min on 16 vCPUs (AMD EPYC).", "phono3py and FourPhonon, phonon Boltzmann transport with three-phonon scattering and randomly sampled four-phonon processes, after a fit of force constants to given forces (44 atoms, 75 three-phonon q-points): 14 min on 16 vCPUs (AMD EPYC).", "Together these used 32 vCPU-hours."]}}